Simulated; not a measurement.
{"subject": "A step of wet etching: the Si–O bond of SiH(OH)₂–OSiH₃, attacked in water by HF, with 3 further water molecules", "context": "The cluster is a free molecule that stands for one site of hydrogen silsesquioxane, with no lattice to hold it. The etchant is met in dilute HF. Clusters and etchants are crossed systematically, so this needn't be a workable etch, and one step's rate isn't a film's etch rate.", "cluster_smiles": "O[SiH:1](O)[O:2][SiH3]", "etchant_smiles": "[FH:3]", "numbered_atoms": "1 is the centre, 2 leaves it, and 3 or an atom like it attacks. Protons on N, O, S and halogens are free to move, so the names are of the starting forms.", "total_charge": 0, "method": {"search": "A learned potential (OrbMol-v2), with a correction for the solvent that we fitted to DFT, searched at random for the complexes, intermediates and saddles, with protons passing directly or by way of the other molecules. It kept only paths on which the named etchant breaks the named bond, though a water may bind the centre too, and which leave the cluster's other bonds whole. So an attack by another of the molecules, on another bond or on a capping group may be faster. Most of that search ran on a quicker network that we taught to copy the potential, which then refined the lowest. All structures are closed shells, so no path by way of radicals, or of the solid's own electrons and holes, was searched.", "structures_and_vibrations": "B3LYP-D4 in PySCF, in a C-PCM continuum of water with SMD's radii (but at least 2 Å for metals), then converged the lowest candidates, followed each saddle downhill to both its ends by relaxations in short steps, and gave the vibrations, by differences of its forces. Its basis is def2-SVP on H to F, and def2-TZVP on heavier atoms without the main groups' f functions, with diffuse functions on N, chalcogens and halogens. Every structure, vibration and energy here is from DFT or beyond. ", "energies": "Final energies are single points by PySCF, in the def2-TZVPD basis with density fitting, in SMD's continuum of water at 25 °C, with SMD18's radii for Br and I and at least 2 Å for each metal. Elements past Kr have def2's scalar-relativistic core potentials, and there is no other relativity, no spin–orbit coupling and no counterpoise correction. The second continuum is C-PCM, with 1.2 times the van der Waals radii (1.32 Å for H, and at least 2.4 Å for metals) and no surface tensions. The values in a vacuum are on the same structures. There most ions with two or more negative charges don't bind their last electrons, which only the basis holds in. CCSD(T) is a composite estimate of its basis limit in a vacuum, with ωB97M-V's solvation energy added: Hartree–Fock in quadruple zeta, MP2's correlation extrapolated from triple and quadruple zeta (both by PySCF), and Psi4's DLPNO-CCSD(T) less its local MP2 in triple zeta, with its normal cut-offs, but for a tight one on pairs and looser ones on triples. The bases are jun-cc-pV(n+d)Z for H, B to F and Al to Cl, cc-pwCVnZ for the d block, and aug-cc-pwCVnZ less its highest diffuse shell for the heavier p block, with core potentials from Cu on. The d block's outer cores and the heavier p block's d shells are correlated, and other cores are frozen. On 14 small reactions of ours, the local approximation was 0.014 eV (0.6% of their mean size) from canonical CCSD(T) on average, and at most 0.04 eV (3%), and bound every complex a little too weakly.", "charges_and_bond_orders": "Charges, Wiberg's bond orders (both in intrinsic atomic orbitals) and frontier levels are ωB97M-V's in SMD. Atoms are numbered by their lines in that point's own structure, and angles are in degrees.", "free_energies": "A free energy adds to each method's energy the zero-point and thermal terms of a rigid rotor and harmonic oscillator, with Grimme's free-rotor entropy for soft modes, at 1 mol/L. Each state is the lowest arrangement that was found for it, with no symmetry number or entropy of conformers, so values are for one bond. Changes of conformer and of hydrogen bonds, the moves of protons away from an intermediate's centre or within the reactants' and products' complexes, and a metal's uptake of water are all taken to be fast.", "barriers_and_rates": "The barrier is the largest rise in free energy along the path, from the separate reactants, their complex, or any intermediate that is reached before that rise's top. B3LYP-D4, with estimated thermal terms, judges which minima off the path are so reached. But where such a minimum seemed deep enough to raise the barrier, and its way in lay within about 30 kJ/mol of that top, ωB97M-V at 25 °C settles it for all methods. Every method's barrier is along the path that is lowest by ωB97M-V, which needn't be its own lowest. Rates are Eyring's, with no tunnelling or recrossing. The continuum is that of pure water at 25 °C at every temperature, which is a rough stand-in for a hot or concentrated bath, and its own entropy is counted in the energy. Bringing molecules together costs a gas's entropy here, so a barrier from the separate reactants probably grows too fast with temperature, by roughly 15 kJ/mol in 100 K, and these rates give no reliable activation energy."}, "known_errors": "These calculations missed their check against measurements, in every method. On 31 measured rates of molecules in water, ωB97M-V's barriers are 13 kJ/mol (17%) off on average, which is over a hundredfold in rate. It orders 49 of 53 clearly different pairs of molecules' rates rightly, but its differences are about as far off as the measured ones are large. Against 19 etch rates of Si, Ge and their compounds, each taken as one site's barrier, it's 27 kJ/mol (30%) off, and orders only 16 of 21 clear pairs rightly, so it doesn't predict selectivities. Its 22 activation energies are 30 kJ/mol (51%) too low on average. No molecule tested an oxidation, fluoride's attack on Si, or any bond of Si or Ge but Si–O, and nothing tested HfO₂, ZrO₂, a low-k film or any III–V compound but AlN. For Si–O bonds, ωB97M-V's barriers are 13 kJ/mol (19%) too high on average for four methylsiloxanes with H₃O⁺ and OH⁻, but 30 (30%) too low against six etch rates of silica. In our own tests, three new searches in place of the one, with an earlier and less thorough way of following them up, moved 102 barriers by 4 kJ/mol (6%) on average, 13 of them by over 10, and by at most 26. Converging and vibrating the structures again in a triple-zeta basis on every atom moved 21 smaller cases' barriers by 1.2 kJ/mol (1.4%) on average, and by at most 4. The forces leave out the grid's response. Adding it, on a finer grid, moved 34 structures' free energies by 0.3 kJ/mol on average (0.4% of a typical barrier), and by at most 3.", "separate_reactants": {"about": "The zero of every level is the cluster alone at 1 mol/L, and the etchant together with its waters at 1 mol/L, each in the continuum.", "cluster": {"centre": "Si2", "centre's_charge": 1.71, "centre's_neighbours": [{"atoms": "Si2–O4", "group": "O(Si), which leaves", "length_ang": 1.625, "bond_order": 0.73, "charge": -1.02, "hydrogen_bonds_accepted": 0}, {"atoms": "Si2–O1", "group": "OH", "length_ang": 1.64, "bond_order": 0.77, "charge": -0.91, "hydrogen_bonds_accepted": 0, "angle_from_the_leaving_atom": 112}, {"atoms": "Si2–O3", "group": "OH", "length_ang": 1.645, "bond_order": 0.74, "charge": -0.92, "hydrogen_bonds_accepted": 0, "angle_from_the_leaving_atom": 105}, {"atoms": "Si2–H7", "group": "H", "length_ang": 1.468, "bond_order": 0.84, "charge": -0.21, "angle_from_the_leaving_atom": 110}], "highest_filled_eV": -11.179, "lowest_empty_eV": 0.828}, "etchant_with_its_waters": {"molecules": "HF + 3 H₂O", "highest_filled_eV": -11.694}}, "mechanism": "associative: the centre takes a new group, and the bond breaks afterwards", "lowest_path_found": [{"point": "the reactants' complex", "molecules": "Si₂H₆O₃ + HF + 3 H₂O", "free_energy_at_25_C_kJ_per_mol": {"ωB97M-V": 17.4, "PBE0-D3(BJ)": 10.9, "r²SCAN-D4": 7.9, "LC-ωPBE-D3(BJ)": 16.0, "CCSD(T)": 24.0, "ωB97M-V in C-PCM": 23.2}, "energy_without_thermal_terms_by_ωB97M-V_kJ_per_mol": -37.7, "centre": "Si2", "centre's_charge": 1.69, "centre's_neighbours": [{"atoms": "Si2–O4", "group": "O(Si), which leaves", "length_ang": 1.63, "bond_order": 0.72, "charge": -1.02, "hydrogen_bonds_accepted": 0}, {"atoms": "Si2–O1", "group": "OH", "length_ang": 1.645, "bond_order": 0.74, "charge": -0.91, "hydrogen_bonds_accepted": 1, "angle_from_the_leaving_atom": 107}, {"atoms": "Si2–O3", "group": "OH", "length_ang": 1.635, "bond_order": 0.78, "charge": -0.93, "hydrogen_bonds_accepted": 0, "angle_from_the_leaving_atom": 113}, {"atoms": "Si2–H11", "group": "H", "length_ang": 1.469, "bond_order": 0.84, "charge": -0.21, "angle_from_the_leaving_atom": 107}]}, {"point": "saddle 1", "what": "Between the two ends of its descents, Si2–F6 forms and H16 moves from F6 to O8.", "unstable_mode_per_cm": "192i", "that_mode_mostly_changes": ["Si2–F6", "F6–H16", "O8–H16"], "free_energy_at_25_C_kJ_per_mol": {"ωB97M-V": 53.9, "PBE0-D3(BJ)": 55.6, "r²SCAN-D4": 47.7, "LC-ωPBE-D3(BJ)": 58.0, "CCSD(T)": 62.4, "ωB97M-V in C-PCM": 60.2}, "energy_without_thermal_terms_by_ωB97M-V_kJ_per_mol": -4.8, "centre": "Si2", "centre's_charge": 1.66, "centre's_neighbours": [{"atoms": "Si2–O4", "group": "O(Si), which leaves", "length_ang": 1.683, "bond_order": 0.64, "charge": -1.04, "hydrogen_bonds_accepted": 0}, {"atoms": "Si2–O1", "group": "OH", "length_ang": 1.647, "bond_order": 0.75, "charge": -0.92, "hydrogen_bonds_accepted": 0, "angle_from_the_leaving_atom": 99}, {"atoms": "Si2–O3", "group": "OH", "length_ang": 1.676, "bond_order": 0.69, "charge": -0.88, "hydrogen_bonds_accepted": 1, "angle_from_the_leaving_atom": 100}, {"atoms": "Si2–F6", "group": "F", "length_ang": 2.2, "bond_order": 0.21, "charge": -0.62, "hydrogen_bonds_accepted": 1, "angle_from_the_leaving_atom": 175}, {"atoms": "Si2–H11", "group": "H", "length_ang": 1.464, "bond_order": 0.83, "charge": -0.23, "angle_from_the_leaving_atom": 100}], "other_changing_bonds": [{"atoms": "F6–H16", "length_ang": 1.231, "bond_order": 0.33}, {"atoms": "O8–H16", "length_ang": 1.13, "bond_order": 0.5}]}, {"point": "intermediate 1", "what": "an adduct", "molecules": "Si₂H₆O₃F⁻ + H₃O⁺ + 2 H₂O", "free_energy_at_25_C_kJ_per_mol": {"ωB97M-V": 42.3, "PBE0-D3(BJ)": 38.8, "r²SCAN-D4": 32.4, "LC-ωPBE-D3(BJ)": 43.1, "CCSD(T)": 48.3, "ωB97M-V in C-PCM": 47.5}, "energy_without_thermal_terms_by_ωB97M-V_kJ_per_mol": -30.0, "centre": "Si2", "centre's_charge": 1.68, "centre's_neighbours": [{"atoms": "Si2–O4", "group": "O(Si), which leaves", "length_ang": 1.793, "bond_order": 0.5, "charge": -0.99, "hydrogen_bonds_accepted": 1}, {"atoms": "Si2–O1", "group": "OH", "length_ang": 1.691, "bond_order": 0.68, "charge": -0.88, "hydrogen_bonds_accepted": 1, "angle_from_the_leaving_atom": 90}, {"atoms": "Si2–O3", "group": "OH", "length_ang": 1.69, "bond_order": 0.68, "charge": -0.88, "hydrogen_bonds_accepted": 1, "angle_from_the_leaving_atom": 90}, {"atoms": "Si2–F6", "group": "F", "length_ang": 1.747, "bond_order": 0.47, "charge": -0.67, "hydrogen_bonds_accepted": 0, "angle_from_the_leaving_atom": 179}, {"atoms": "Si2–H11", "group": "H", "length_ang": 1.485, "bond_order": 0.79, "charge": -0.26, "angle_from_the_leaving_atom": 91}]}, {"point": "saddle 2", "what": "Between the two ends of its descents, H16 moves from O7 to O4.", "unstable_mode_per_cm": "430i", "that_mode_mostly_changes": ["O4–H16", "O7–H16"], "free_energy_at_25_C_kJ_per_mol": {"ωB97M-V": 39.4, "PBE0-D3(BJ)": 37.5, "r²SCAN-D4": 30.6, "LC-ωPBE-D3(BJ)": 38.2, "CCSD(T)": 47.9, "ωB97M-V in C-PCM": 42.6}, "energy_without_thermal_terms_by_ωB97M-V_kJ_per_mol": -20.1, "note": "By ωB97M-V, with the thermal terms, it lies under a neighbouring minimum, and so is no barrier from that side.", "centre": "Si2", "centre's_charge": 1.68, "centre's_neighbours": [{"atoms": "Si2–O4", "group": "O(Si), which leaves", "length_ang": 1.845, "bond_order": 0.44, "charge": -0.94, "hydrogen_bonds_accepted": 1}, {"atoms": "Si2–O1", "group": "OH", "length_ang": 1.674, "bond_order": 0.7, "charge": -0.91, "hydrogen_bonds_accepted": 0, "angle_from_the_leaving_atom": 88}, {"atoms": "Si2–O3", "group": "OH", "length_ang": 1.685, "bond_order": 0.67, "charge": -0.88, "hydrogen_bonds_accepted": 1, "angle_from_the_leaving_atom": 89}, {"atoms": "Si2–F6", "group": "F", "length_ang": 1.729, "bond_order": 0.49, "charge": -0.66, "hydrogen_bonds_accepted": 0, "angle_from_the_leaving_atom": 179}, {"atoms": "Si2–H11", "group": "H", "length_ang": 1.476, "bond_order": 0.81, "charge": -0.26, "angle_from_the_leaving_atom": 88}], "other_changing_bonds": [{"atoms": "O4–H16", "length_ang": 1.254, "bond_order": 0.37}, {"atoms": "O7–H16", "length_ang": 1.164, "bond_order": 0.46}]}, {"point": "intermediate 2", "what": "an adduct", "molecules": "Si₂H₇O₃F + 3 H₂O", "free_energy_at_25_C_kJ_per_mol": {"ωB97M-V": 34.0, "PBE0-D3(BJ)": 37.1, "r²SCAN-D4": 32.8, "LC-ωPBE-D3(BJ)": 36.0, "CCSD(T)": 39.1, "ωB97M-V in C-PCM": 32.8}, "energy_without_thermal_terms_by_ωB97M-V_kJ_per_mol": -29.0, "centre": "Si2", "centre's_charge": 1.69, "centre's_neighbours": [{"atoms": "Si2–O4", "group": "OH(Si), which leaves", "length_ang": 1.943, "bond_order": 0.35, "charge": -0.85, "hydrogen_bonds_accepted": 0}, {"atoms": "Si2–O1", "group": "OH", "length_ang": 1.664, "bond_order": 0.71, "charge": -0.9, "hydrogen_bonds_accepted": 0, "angle_from_the_leaving_atom": 84}, {"atoms": "Si2–O3", "group": "OH", "length_ang": 1.674, "bond_order": 0.69, "charge": -0.88, "hydrogen_bonds_accepted": 1, "angle_from_the_leaving_atom": 86}, {"atoms": "Si2–F6", "group": "F", "length_ang": 1.699, "bond_order": 0.52, "charge": -0.65, "hydrogen_bonds_accepted": 0, "angle_from_the_leaving_atom": 179}, {"atoms": "Si2–H11", "group": "H", "length_ang": 1.47, "bond_order": 0.82, "charge": -0.24, "angle_from_the_leaving_atom": 86}]}, {"point": "saddle 3", "what": "Between the two ends of its descents, Si2–O4 breaks.", "unstable_mode_per_cm": "80i", "that_mode_mostly_changes": ["Si2–O4"], "free_energy_at_25_C_kJ_per_mol": {"ωB97M-V": 31.5, "PBE0-D3(BJ)": 38.5, "r²SCAN-D4": 34.2, "LC-ωPBE-D3(BJ)": 37.8, "CCSD(T)": 34.9, "ωB97M-V in C-PCM": 32.8}, "energy_without_thermal_terms_by_ωB97M-V_kJ_per_mol": -27.3, "note": "By ωB97M-V, with the thermal terms, it lies under a neighbouring minimum, and so is no barrier from that side.", "centre": "Si2", "centre's_charge": 1.71, "centre's_neighbours": [{"atoms": "Si2–O4", "group": "OH(Si), which leaves", "length_ang": 2.279, "bond_order": 0.2, "charge": -0.88, "hydrogen_bonds_accepted": 0}, {"atoms": "Si2–O1", "group": "OH", "length_ang": 1.633, "bond_order": 0.78, "charge": -0.94, "hydrogen_bonds_accepted": 0, "angle_from_the_leaving_atom": 87}, {"atoms": "Si2–O3", "group": "OH", "length_ang": 1.655, "bond_order": 0.72, "charge": -0.91, "hydrogen_bonds_accepted": 0, "angle_from_the_leaving_atom": 79}, {"atoms": "Si2–F6", "group": "F", "length_ang": 1.66, "bond_order": 0.55, "charge": -0.63, "hydrogen_bonds_accepted": 0, "angle_from_the_leaving_atom": 176}, {"atoms": "Si2–H11", "group": "H", "length_ang": 1.464, "bond_order": 0.83, "charge": -0.24, "angle_from_the_leaving_atom": 78}]}, {"point": "the products' complex", "molecules": "SiH₃O₂F + SiH₄O + 3 H₂O", "free_energy_at_25_C_kJ_per_mol": {"ωB97M-V": 11.7, "PBE0-D3(BJ)": 10.1, "r²SCAN-D4": 7.9, "LC-ωPBE-D3(BJ)": 16.5, "CCSD(T)": 12.7, "ωB97M-V in C-PCM": 12.3}, "energy_without_thermal_terms_by_ωB97M-V_kJ_per_mol": -48.9, "centre": "Si2", "centre's_charge": 1.72, "centre's_neighbours": [{"atoms": "Si2–O4", "group": "OH(Si), which leaves", "length_ang": 3.964, "bond_order": 0, "charge": -0.9, "hydrogen_bonds_accepted": 1}, {"atoms": "Si2–O1", "group": "OH", "length_ang": 1.621, "bond_order": 0.81, "charge": -0.94, "hydrogen_bonds_accepted": 0}, {"atoms": "Si2–O3", "group": "OH", "length_ang": 1.621, "bond_order": 0.81, "charge": -0.94, "hydrogen_bonds_accepted": 0}, {"atoms": "Si2–F6", "group": "F", "length_ang": 1.627, "bond_order": 0.6, "charge": -0.59, "hydrogen_bonds_accepted": 0}, {"atoms": "Si2–H11", "group": "H", "length_ang": 1.465, "bond_order": 0.86, "charge": -0.2}]}], "barrier": {"at_25_C_kJ_per_mol": {"ωB97M-V": 53.9, "PBE0-D3(BJ)": 55.6, "r²SCAN-D4": 47.7, "LC-ωPBE-D3(BJ)": 58.0, "CCSD(T)": 62.4, "ωB97M-V in C-PCM": 60.2}, "range_over_the_methods_kJ_per_mol": 14.7, "that_range_as_percent_of_ωB97M-V's_barrier": 27, "by_ωB97M-V_it_runs": "from the separate reactants to saddle 1", "its_parts_by_ωB97M-V_kJ_per_mol": {"energy_in_a_vacuum": 21.8, "the_continuum": -26.5, "zero_point_energy": 7.1, "thermal_enthalpy": -1.5, "minus_T_times_entropy": 53.1}, "the_same_rise_by_the_structures'_B3LYP-D4_kJ_per_mol": 56.3}, "rates": [{"celsius": 25, "barrier_by_ωB97M-V_kJ_per_mol": 53.9, "log10_of_the_rate_per_second_with_1_mol_per_L_of_etchant": {"ωB97M-V": 3.3, "PBE0-D3(BJ)": 3.1, "r²SCAN-D4": 4.4, "LC-ωPBE-D3(BJ)": 2.6, "CCSD(T)": 1.9, "ωB97M-V in C-PCM": 2.2}, "log10_of_the_dilute_rate_constant_from_the_separate_reactants_by_ωB97M-V_L_per_mol_s": 3.3}, {"celsius": 80, "barrier_by_ωB97M-V_kJ_per_mol": 64.1, "log10_of_the_rate_per_second_with_1_mol_per_L_of_etchant": {"ωB97M-V": 3.4, "PBE0-D3(BJ)": 3.1, "r²SCAN-D4": 4.3, "LC-ωPBE-D3(BJ)": 2.8, "CCSD(T)": 2.1, "ωB97M-V in C-PCM": 2.5}}], "net_reaction": {"about": "That bond's reaction with the neutral reagent, between separate molecules in the continuum with no explicit water, each at 1 mol/L but for water, which is pure. Against eight measured equilibria, ωB97M-V's net reactions are 28 kJ/mol (109%) too favourable for the four in which HF replaces a borate's OH, and 6 (47%) off on average for the rest. Against the NBS tables (Wagman et al., J. Phys. Chem. Ref. Data 11, Suppl. 2, 1982), ωB97M-V in SMD hydrates a lone HF 14 kJ/mol (43%) too weakly, and a water 4 kJ/mol (16%) too strongly, which by itself makes the side with HF too high.", "smiles": "F + O[SiH](O)O[SiH3] >> O[SiH3] + O[SiH](O)F", "free_energy_at_25_C_kJ_per_mol": {"ωB97M-V": -31.6, "PBE0-D3(BJ)": -29.6, "r²SCAN-D4": -33.5, "LC-ωPBE-D3(BJ)": -29.1, "CCSD(T)": -29.6, "ωB97M-V in C-PCM": -28.3}, "energy_without_thermal_terms_by_ωB97M-V_kJ_per_mol": -24.2}, "other_saddles_or_held_points": {"about": "These are the structures' own B3LYP-D4 energies, with no thermal terms, above the reactants' complex. None is on the paths above.", "list": [{"between": ["the products' complex", "intermediate 1"], "is_a_saddle": true, "energy_kJ_per_mol": 36.8, "changing_bonds_ang": ["Si–O 1.92", "O–H 1.25", "O–H 1.17"]}, {"between": ["intermediate 1", "an adduct"], "is_a_saddle": true, "energy_kJ_per_mol": 38.7, "changing_bonds_ang": ["O–H 1.47", "O–H 1.19", "O–H 1.05", "O–H 1.23"]}, {"between": ["the products' complex", "an adduct"], "is_a_saddle": true, "energy_kJ_per_mol": 46.3, "changing_bonds_ang": ["Si–O 1.82", "O–H 1.56", "O–H 1.55", "O–H 1.02", "O–H 1.22", "O–H 1.02", "O–H 1.20"]}, {"between": ["the reactants' complex", "an adduct"], "is_a_saddle": true, "energy_kJ_per_mol": 59.5, "changing_bonds_ang": ["Si–F 2.04", "F–H 1.36", "O–H 1.45", "O–H 1.06", "O–H 1.06"]}]}, "starts_in_the_search": 9592, "series": ["Si–OSiH₃, with OH or H on the centre, in which what changes is the number of H groups on the centre", "SiH(OH)₂–OSiH₃ with each etchant"], "structures_ang": {"the separate cluster": ["O -1.277 1.884 0.457", "Si -0.528 0.517 0.965", "O -1.491 -0.809 0.823", "O 0.790 0.180 0.076", "Si 1.501 -0.727 -1.105", "H -1.636 1.933 -0.444", "H -0.141 0.790 2.353", "H -2.372 -0.798 1.228", "H 2.922 -0.323 -1.189", "H 0.829 -0.480 -2.403", "H 1.403 -2.166 -0.761"], "the reactants' complex": ["O -1.328 -1.185 0.032", "Si 0.118 -1.874 0.406", "O 0.771 -1.170 1.730", "O 1.064 -1.724 -0.912", "Si 2.076 -0.848 -1.870", "F 0.072 1.408 2.086", "O -2.452 0.307 1.937", "O -1.254 1.040 -1.595", "O 0.354 2.387 -0.036", "H -1.830 -0.723 0.763", "H -0.010 -3.310 0.691", "H 0.592 -0.216 1.904", "H 1.363 -0.469 -3.113", "H 3.251 -1.687 -2.205", "H 2.520 0.377 -1.162", "H 0.219 1.879 1.080", "H -2.695 -0.144 2.761", "H -1.629 0.797 2.146", "H -0.931 0.838 -2.487", "H -1.315 0.171 -1.131", "H 1.272 2.265 -0.330", "H -0.228 1.882 -0.694"], "saddle 1": ["O 0.807 0.367 -0.773", "Si 0.098 -1.090 -1.065", "O -1.249 -1.434 -0.127", "O -0.654 -0.716 -2.524", "Si -1.074 0.618 -3.379", "F 1.122 -1.743 0.770", "O 2.105 1.524 1.514", "O 0.812 -0.452 2.718", "O -1.743 -0.195 2.281", "H 1.301 0.559 0.046", "H 0.911 -2.230 -1.493", "H -2.075 -1.393 -0.635", "H -1.914 0.185 -4.523", "H -1.853 1.573 -2.548", "H 0.125 1.319 -3.905", "H 0.972 -1.112 1.815", "H 1.831 2.452 1.587", "H 3.071 1.534 1.612", "H -0.179 -0.251 2.678", "H 1.282 0.387 2.450", "H -1.647 -0.610 1.388", "H -2.049 0.709 2.112"], "intermediate 1": ["O -1.336 0.917 -1.026", "Si -1.355 0.644 0.642", "O -1.207 -0.946 1.196", "O 0.427 0.829 0.693", "Si 1.258 1.974 1.543", "F -3.094 0.480 0.606", "O 0.600 -2.795 0.361", "O 1.743 -0.792 -0.747", "O 0.441 -0.069 -2.826", "H -0.115 -2.195 0.700", "H -1.516 1.771 1.595", "H -2.067 -1.379 1.306", "H 1.016 1.847 3.003", "H 0.876 3.345 1.120", "H 2.699 1.762 1.267", "H -2.225 0.897 -1.413", "H 0.156 -3.419 -0.234", "H 1.315 -0.616 -1.662", "H 1.261 -0.104 -0.136", "H 1.378 -1.688 -0.407", "H -0.270 0.310 -2.245", "H 0.013 -0.775 -3.336"], "saddle 2": ["O -2.427 0.217 -1.743", "Si -1.825 0.756 -0.276", "O -1.561 -0.374 0.946", "O -0.138 0.384 -0.923", "Si 0.305 -0.797 -2.011", "F -3.404 1.121 0.326", "O 1.654 1.670 0.067", "O 2.499 0.164 1.954", "O 0.615 -1.745 1.793", "H -3.394 0.202 -1.794", "H -1.392 2.152 -0.068", "H -2.303 -0.466 1.563", "H 0.017 -0.388 -3.405", "H 1.770 -0.973 -1.855", "H -0.379 -2.074 -1.708", "H 0.777 1.069 -0.407", "H 1.304 2.495 0.444", "H 2.030 1.109 0.843", "H 3.372 -0.211 1.759", "H 1.859 -0.600 1.905", "H 0.800 -2.446 1.151", "H -0.179 -1.267 1.439"], "intermediate 2": ["O -2.330 -0.138 -1.634", "Si -2.008 0.790 -0.290", "O -1.601 0.023 1.141", "O -0.156 0.523 -0.813", "Si 0.474 -0.607 -1.896", "F -3.638 1.005 0.138", "O 1.491 1.842 0.574", "O 2.690 -0.253 1.736", "O 0.409 -1.737 1.750", "H -3.265 -0.342 -1.784", "H -1.738 2.230 -0.406", "H -2.330 -0.053 1.776", "H 0.104 -0.252 -3.280", "H 1.942 -0.518 -1.726", "H 0.003 -1.962 -1.546", "H 0.525 1.088 -0.264", "H 2.031 1.126 1.013", "H 2.113 2.351 0.031", "H 3.344 -0.663 1.150", "H 1.904 -0.860 1.714", "H 0.360 -2.469 1.117", "H -0.323 -1.125 1.496"], "saddle 3": ["O 0.540 -1.071 -1.996", "Si 1.833 -0.090 -1.813", "O 2.972 -0.515 -0.690", "O 0.837 0.633 0.105", "Si 1.131 0.083 1.647", "F 2.636 -0.523 -3.199", "O -1.397 -1.774 -0.242", "O -2.929 0.177 1.042", "O -1.385 1.922 -0.405", "H -0.126 -1.210 -1.277", "H 1.664 1.337 -2.091", "H 3.736 -1.002 -1.034", "H 2.399 0.652 2.157", "H 1.208 -1.395 1.665", "H 0.009 0.528 2.509", "H -1.410 2.817 -0.034", "H -2.039 1.401 0.119", "H -1.058 -2.374 0.439", "H -2.794 0.246 2.001", "H -3.890 0.108 0.924", "H -0.002 1.161 -0.073", "H -1.934 -1.111 0.247"], "the products' complex": ["O -0.963 -2.186 0.676", "Si 0.623 -2.204 1.011", "O 1.175 -0.967 1.903", "O 0.430 0.979 -1.344", "Si 1.750 0.593 -2.268", "F 1.427 -2.202 -0.403", "O 0.448 1.526 1.266", "O -1.940 -0.198 -0.810", "O -2.240 1.433 1.406", "H -1.365 -1.475 0.102", "H 0.956 -3.456 1.694", "H 0.935 -0.022 1.697", "H 2.911 0.257 -1.409", "H 2.115 1.740 -3.139", "H 1.382 -0.557 -3.125", "H 0.545 1.274 -0.401", "H -0.533 1.588 1.428", "H 0.855 2.300 1.683", "H -2.528 -0.382 -1.558", "H -1.121 0.216 -1.183", "H -2.560 0.901 2.151", "H -2.303 0.840 0.622"]}, "run_times": ["search by a learned potential (OrbMol-v2) plus a model of solvation, 3 runs (11 to 22 atoms): 52 to 936 s each on 16 vCPUs (AMD EPYC, Intel Xeon).", "convergence of saddles, with the descents to their ends, by B3LYP-D4 in C-PCM water, in PySCF, 7 runs (22 atoms): 338 to 982 s each on 8 vCPUs (AMD EPYC, Intel Xeon).", "relaxation of the lowest candidates by B3LYP-D4 in C-PCM water, in PySCF, 5 runs (22 atoms): 252 to 337 s each on 8 vCPUs (AMD EPYC, Intel Xeon).", "vibrations by B3LYP-D4 in C-PCM water, in PySCF, 7 runs (22 atoms): 316 to 565 s each on 16 vCPUs (AMD EPYC, Intel Xeon).", "def2-TZVPD single points in PySCF, in four functionals in SMD water, and in ωB97M-V also in C-PCM and a vacuum, 16 runs (2 to 22 atoms): 11 to 660 s each on 4 vCPUs (AMD EPYC, Intel Xeon).", "relaxation of the lowest candidates by B3LYP-D4 in C-PCM water, in PySCF, 5 runs (2 to 11 atoms): 12 to 135 s each on 4 vCPUs (AMD EPYC).", "vibrations by B3LYP-D4 in C-PCM water, in PySCF, 5 runs (2 to 11 atoms): 7 to 135 s each on 4 vCPUs (AMD EPYC).", "search by a learned potential (OrbMol-v2) plus a model of solvation, 3 runs (2 to 7 atoms): 11 to 138 s each on 4 vCPUs (AMD EPYC)."]}